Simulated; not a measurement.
{"formula": "NiAl", "space_group": "Pm-3m", "property": "relaxed structure and ground state", "method": {"name": "r²SCANh", "program": "dft", "in_general": "The crystal is relaxed with density functional theory in a plane-wave PAW code, using r²SCANh, a hybrid of r²SCAN with a tenth of exact exchange, with spin. DFT starts from a learned potential's guess (PET-MAD or PET-OMat) where that lies near the starting structure, and from the starting structure too where the guess goes far. A few collinear magnetic orders are tried wherever a moment survives, and the relaxation keeps the starting symmetry unless such an order lowers it. All this is at 0 K, for perfectly ordered crystals, without zero-point energy, spin–orbit coupling, a Hubbard U or long-range dispersion forces. Here r²SCAN relaxes each crystal first and searches its magnetic orders. r²SCANh then relaxes it again on a coarser k-mesh, and its energy is corrected to the usual mesh by the change that r²SCAN shows between the two. That leaves an error of about 2 meV per atom in an insulator, and up to 20 in a metal. Where both functionals give a crystal no moments and a gap of over 0.15 eV, and r²SCAN shows that the coarser mesh displaces its structure, that is corrected in the same way.", "caveats": ["Elemental Ni's magnetic order and energy are in doubt, since its d orbitals have several states. In our tests in HSE06, a ferromagnet of lower symmetry lay 0.05 eV per atom below the cubic one that was compared."]}, "notes": ["r²SCANh began from r²SCAN's result, and ran on a coarser k-mesh. Its energy is corrected to the usual mesh by the change that r²SCAN shows between the two, which in a metal leaves it uncertain by 5 to 20 meV per atom.", "Elemental Ni's magnetic order and energy are in doubt, since its d orbitals have several states. In our tests in HSE06, a ferromagnet of lower symmetry lay 0.05 eV per atom below the cubic one that was compared."], "structure": {"cell": {"a": 2.855}, "sites": [["Ni", "1a", 0, 0, 0], ["Al", "1b", 0.5, 0.5, 0.5]], "relaxed_in": "r²SCANh", "starting_structure": "a measured one from the Crystallography Open Database", "before_relaxation": {"space_group": "Pm-3m", "cell": {"a": 2.881}, "sites": [["Ni", "1a", 0, 0, 0], ["Al", "1b", 0.5, 0.5, 0.5]]}}, "values": {"volume_Å3_per_atom": 11.64, "density_g_per_cm3": 6.11, "formation_energy_eV_per_atom": -0.712, "band_gap_eV": 0.0, "magnetic_order": "none"}, "measured": ["Measured at an unlisted temperature: a = 2.881 Å (Wyckoff, Crystal Structures, volume 1, 1963; COD 9008802). The relaxed volume is 2.7% smaller."], "notes_on_the_results": {"notes": ["Relaxed NiAl: space group Pm-3m, 2 atoms in the primitive cell, 11.64 Å³ per atom, 6.11 g/cm³", "Neighbours: Ni has 8 Al at 2.47 Å and 6 Ni at 2.86 Å. Al has 8 Ni at 2.47 Å and 6 Al at 2.86 Å.", "Formation energy: −0.712 eV per atom, from ferromagnetic fcc Ni (space group Fm-3m) and fcc Al (space group Fm-3m).", "Magnetism: no moments. No lower state with moments came from a search in r²SCAN, or from a start with high spins in r²SCANh.", "r²SCAN had relaxed the crystal to 11.74 Å³ per atom.", "Band gap (r²SCANh): none, so it is a metal."]}, "run_times": {"this_calculation": ["r²SCAN single point, 6 runs (2 atoms): from 1 s (2,048 k-points) to 15 s (2,916 k-points, spin-polarised, light settings) on 4 vCPUs, summing to 43 s.", "r²SCAN relaxation, 2 runs (2 atoms, 4 steps): 21 s (3,456 k-points) and 37 s (9,826 k-points) on 4 vCPUs (Intel Xeon).", "r²SCANh single point, 3 runs (2 atoms, 2,048 k-points): from 21 s to 58 s (spin-polarised) on 16 vCPUs (AMD EPYC), summing to 2.1 min.", "r²SCANh relaxation (2 atoms, 2,048 k-points, 4 steps): 99 s on 16 vCPUs (AMD EPYC).", "Together these used 66 vCPU-minutes."]}}